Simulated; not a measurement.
{"formula": "CuHfSn2S5", "space_group": "Cmc2_1", "property": "Bader charges", "method": {"name": "r²SCAN, with Bader's analysis of the density", "program": "our DFT code", "known_error": "In our tests on over 100 crystals, our DFT code's and VASP's mean charges of an element differed by 0.01 e in the median, and by about 0.3 e at most, in perchlorates, where our DFT code's match a calculation with all the electrons."}, "notes": ["Sites are numbered by element in the order of the structure's list, and are given only where an element's atoms differ by 0.05 e or more.", "A Bader charge is not an oxidation state: in a salt it's usually smaller, and in an alloy it also counts how the atoms share the space.", "Our own script averages the atoms' charges, and gives any maximum of the density on a bond between two like atoms of a non-metal or metalloid to those atoms.", "Electrons between the atoms, as in an electride, count as an atom's unless the density has a maximum there.", "The values leave out spin–orbit coupling."], "caution": "The crystal's structure or ground state is in some doubt; see the notes after the results.", "values": {"mean_charges_e": {"Cu": 0.54, "Hf": 2.19, "Sn": 1.18, "S": -1.02}, "charges_of_unlike_sites_e": {"S1": -0.91, "S2": -1.01, "S3": -1.06, "S4": -1.13, "S5": -0.99}, "mean_basin_volumes_Å3": {"Cu": 12.6, "Hf": 12.2, "Sn": 21.5, "S": 25.0}}, "structure": {"cell": {"a": 3.692, "b": 16.413, "c": 12.725}, "sites": [["Cu", "4a", 0, 0.0624, 0], ["Hf", "4a", 0, 0.3089, 0.4101], ["Sn", "4a", 0, 0.3868, 0.1274], ["Sn", "4a", 0, 0.3935, 0.7876], ["S", "4a", 0, -0.0005, 0.1589], ["S", "4a", 0, 0.1492, 0.421], ["S", "4a", 0, 0.1986, 0.0435], ["S", "4a", 0, 0.2102, 0.7676], ["S", "4a", 0, 0.4606, 0.3987]], "relaxed_in": "r²SCAN", "starting_structure": "a calculated one from the Alexandria database"}, "ground_state": {"method": "r²SCAN", "program": "our DFT code", "energy_above_hull_meV_per_atom": 98, "magnetic_order": "none"}, "notes_on_the_results": {"notes": ["The remaining notes are on the crystal's structure and ground state.", "Started from a learned potential's guess instead, DFT relaxes the crystal into another form, with space group Cmc2_1 and 22.97 Å³ per atom, which is 17 meV per atom lower, and which the energy above the hull doesn't count."]}, "run_times": {"this_property": ["Our DFT code, r²SCAN single point with Bader charges (18 atoms, 240 k-points): 54 s on 16 vCPUs (Intel Xeon)."]}}